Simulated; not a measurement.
{"formula": "LaZn", "space_group": "Pnma", "property": "plasma frequency and Fermi velocity", "method": {"name": "r²SCAN", "program": "The DFT code and BoltzTraP2 26.3.1", "known_error": "In our tests on 28 metals, its plasma frequencies missed the measured ones by 13% in the median and were mostly too high, most of all in the magnets Fe and FeSn, at 1.7 and 2.6 times the measured."}, "notes": ["BoltzTraP2 interpolated the bands from 416 irreducible k-points. The sums over the Fermi surface are at 300 K, without spin–orbit coupling. The plasma frequency is Drude's, unscreened. All electrons are taken to have one mean free path λ, which isn't calculated. Correlations that make electrons heavier are left out."], "values": {"plasma_frequency_eV": 3.02, "rms_fermi_velocity_1e5_m_per_s": 3.86, "resistivity_times_mean_free_path_1e-16_ohm_m2": 22.4, "lowest_plasma_frequency_eV": 2.97, "highest_plasma_frequency_eV": 3.04, "resistivity_times_mean_free_path_along_best_axis_1e-16_ohm_m2": 21.8, "resistivity_times_mean_free_path_along_worst_axis_1e-16_ohm_m2": 23.0}, "structure": {"cell": {"a": 8.82, "b": 4.474, "c": 5.505}, "sites": [["La", "4c", 0.1765, 0.25, 0.0696], ["Zn", "4c", 0.0209, 0.25, 0.5857]], "relaxed_in": "r²SCAN", "starting_structure": "a calculated one from the Alexandria database"}, "ground_state": {"method": "r²SCAN", "program": "dft", "energy_above_hull_meV_per_atom": 31, "magnetic_order": "none"}, "notes_on_the_results": {"notes": ["The plasma frequency is 3.04 eV along c, 3.03 along a and 2.97 along b, with a root mean square of 3.02. On their own k-mesh, these sums have 0.63 states per eV and atom at the Fermi level.", "The resistivity times λ is 21.8 × 10⁻¹⁶ Ω m² along c, 22.4 along b and 23.0 along a, with a harmonic mean of 22.4.", "The remaining notes are on the crystal's structure and ground state.", "The crystal lies 31 meV per atom above another structure of this formula, a measured one (COD 9008827) in space group Pm-3m."]}, "run_times": {"this_property": ["r²SCAN single point with band energies (8 atoms, 210 k-points, bands at 72 k-points): 30 s on 4 vCPUs (Intel Xeon).", "r²SCAN single point with band energies, 4 runs (8 atoms, 210 k-points): from 14 s (bands at 180 k-points) to 26 s (bands at 320 k-points) on 16 vCPUs, summing to 75 s.", "BoltzTraP2, band interpolation and Boltzmann transport, 3 runs (8 atoms, 8 bands): from 2 s (180 irreducible k-points) to 3 s (416 irreducible k-points) on 4 vCPUs (Intel Xeon), summing to 8 s.", "Together these used 23 vCPU-minutes."]}}